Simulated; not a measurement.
{"formula": "Ca3Ge", "space_group": "P2_1/m", "property": "orbital make-up of the electronic states", "method": {"name": "r²SCAN, with Löwdin's projections of the states", "program": "our DFT code", "known_error": "In our tests on 61 crystals, our DFT code and VASP agreed within 0.05 eV on a centre and 1 point on a share nine times in ten, but another choice of orbitals often changes a share by 10 to 60% of itself, and typically moves a centre by 0.1 eV, or by 0.3 for an early metal's d and 0.7 for a metal's p."}, "notes": ["Our DFT code projects the states on free atoms' orbitals, made orthogonal by Löwdin's method, and our own script averages over energy, so counts and shares are approximate.", "A shell's centre is the mean energy of the middle 80% of its filled states, over all its element's atoms, and its marks are the means around their 10% and 90% points. Its count includes its share of the bonds, so a formally empty shell has one too.", "Energies are from the Fermi level, and states are counted down to −17 eV. A shell may have gaps between its marks, so its centre is a mean and needn't be a level. Weight in a distant band can pull a mark far out, and the centre too.", "Densities of states are of both spins, and are converged to about 5%, except beside narrow peaks and in dips. Those at the Fermi level are averaged over about 0.1 eV, so beside a steep edge they take in its tail.", "The rest of the states lies in shells that aren't named, such as most elements' outer s, or in no orbital, as between the atoms. Most metals' empty p shells aren't projected on, so their neighbours' counts and shares take in part of that weight.", "The empty d shell of Ca is projected on for the shares, and not for the counts.", "The d shell of Ca is wide enough to take in part of the neighbours' states, so its weight at the Fermi level can be too high.", "The remaining notes are on the crystal's structure and ground state.", "r²SCAN can give a metal moments that are too large, or that the real one lacks, and can choose the wrong order."], "values": {"filled_shells": {"Ge 4s": {"electrons_per_atom": 1.8, "centre_eV": -8.01, "lower_mark_eV": -8.3, "upper_mark_eV": -5.9}, "Ge 4p": {"electrons_per_atom": 4.4, "centre_eV": -1.69, "lower_mark_eV": -2.8, "upper_mark_eV": -0.7}}, "states_at_the_fermi_level_per_eV_per_atom": 0.063, "mean_states_per_eV_per_atom_in_ranges_from_the_fermi_level": {"−1.5 to 0 eV": 0.61, "−0.3 to 0 eV": 0.15, "0 to 0.3 eV": 0.2, "0 to 1.5 eV": 0.91}, "shares_at_the_fermi_level_percent": {"Ca 3d": 63, "Ge 4p": 9, "Ge 4s": 2, "the rest": 26}, "states_at_the_fermi_level_per_eV_per_atom_of_its_element": {"Ca 3d": 0.053, "Ge 4s": 0.004, "Ge 4p": 0.022}}, "structure": {"cell": {"a": 7.638, "b": 4.438, "c": 8.027, "beta": 102.49}, "sites": [["Ca", "2e", 0.0948, 0.25, 0.373], ["Ca", "2e", 0.5985, 0.25, 0.3187], ["Ca", "2e", 0.7881, 0.25, 0.9495], ["Ge", "2e", 0.1596, 0.25, 0.7837]], "relaxed_in": "r²SCAN", "starting_structure": "a calculated one from the Alexandria database"}, "ground_state": {"method": "r²SCAN", "program": "our DFT code", "energy_above_hull_meV_per_atom": null, "magnetic_order": "antiferromagnetic", "kind_of_order_is_decided_in_this_method": false}, "notes_on_the_results": {"notes": ["Within 1.5 eV of the Fermi level the density of states, per eV and atom and averaged over about 0.1 eV, is highest (1.24) at +0.55 eV. Within 1.5 eV of the Fermi level it is lowest (0.063) at the Fermi level.", "The remaining notes are on the crystal's structure and ground state.", "The magnetic order is undecided, since the lowest states are too close to rank with confidence. The spin density's absolute value adds up to 0.88 μB per formula unit, and the moments within atomic spheres, without their signs, to 0.06. Before it's relaxed, this state lies 13.2 meV per atom below the one without spin. Another pattern of the spins is too close in energy to rank, so the pattern is in doubt, and with it the bands near the Fermi level. DFT often gives a crystal a spread spin that the real one lacks, so that spin, and any gap that it opens, may not be real.", "The lowest ferrimagnetic state lies 0.7 meV per atom above this one, with the full k-points and before either is relaxed.", "The energy above the hull has no value, since the competing phases weren't searched for spins that no one atom holds, which could lower them too. The crystal's state without spin lies at least 107 meV per atom above the hull, by our list of measured and predicted phases in the same method, and perhaps much more."]}, "run_times": {"this_property": ["Our DFT code, r²SCAN single point with density of states, 4 runs (16 atoms, 84 k-points, 675-point k-mesh for the density of states, spin-polarised): 2.9 to 20 min each on 16 vCPUs (Intel Xeon), summing to 33 min.", "Of these, the runs added for the analysis of the shells (methods run: r²SCAN) used 2.2 vCPU-hours.", "Of these, the runs added for the analysis of the Fermi level (methods run: r²SCAN) used 6.5 vCPU-hours.", "A calculation may also rest on runs that weren't added for it."]}}